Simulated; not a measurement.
{"title": "Solution and diffusion of O in amorphous W₂C", "host": "amorphous W₂C", "guest": "O", "method": "Plane-wave PAW DFT in VASP 6.6.1, as means over periodic cells of 100 to 120 atoms that learned potentials quenched. The learned potential PET-MAD-S 1.6 mapped the guest's sites and hops. r²SCAN chose among them, and relaxed the lowest site and the highest saddle. PBEsol and RPBE are single points on those structures, scaled to their own volumes of the host, and may themselves prefer others. The searches, relaxations and vibrations used 400 eV, the k-point (¼, ¼, ¼), Gaussian smearing of 0.15 eV and, for most elements, cheaper PAW files. The final single points used 500 eV, a shifted 2×2×2 mesh and smearing of 0.1 eV, extrapolated to none, with the files C_GW_new, O_GW_new, W_sv. Atoms were moved without spin. r²SCAN's final run was repeated from starting moments for the glass alone, and for another structure if that or a rough test of its own gained over 0.01 eV. The lower counts, and the other methods have no spin. r²SCAN favours moments, so a few μB in a cell needn't mean that the real glass is magnetic. The potential's own forces on the glass alone were subtracted from it, and we added weak springs against the glass's rearrangements, which it puts too low. Sites and tops were ranked by DFT's single points, less the potential's estimate of their further relaxation, and it also chose the steps of DFT's relaxations. The highest saddle was converged on DFT's forces, has a negative curvature along its mode, and was relaxed to both sides. The energies of the other sites and tops are r²SCAN's single points at structures that the potential relaxed, and so are too high, and can lie over the converged saddle. The chain's neighbours and jumps are all the potential's, and its sample of places is spread evenly over the potential's ranking.", "lab_check": "This sort of case hasn't been checked against measurements. For H in metallic glasses, the same calculation mostly gave barriers that were too high, by 30 to 80%, and too low a D.", "known_errors": "Six cells with H, O or F were repeated in r²SCAN in four ways: on a 3×3×3 mesh, at 600 eV with more exact PAW files, relaxed on the final settings, and in a second program (our DFT code). The activation energy of diffusion moved by at most 0.08 eV or 6%, and the solution energy by at most 0.03 eV or 14% for H, and 0.11 eV or 3% for O and F. The search can err by more. A harder map, from another seed, changed neither energy in three cells with H. In six with O or F it left the solution energy alone, and changed the activation energy by −7 to +3%, or once by −13% through a fall of the glass's own. In three with Cl it moved the solution energy by −0.9 to +0.2 eV (up to 70%), and the activation energy by −8 to +39%. Relaxing four more sites in DFT gave a lower total energy in 2 of 12 cells with O or F, by 8 and 24% of the activation energy, perhaps through falls of the glass's own. No other guest had these tests. They came before a further search, with the guest in each host atom's place, which a cell names if it had it. Between the cells of one glass, the activation energy of diffusion has a standard deviation of about 15%. The solution energy's is 0.06 eV for H in alloys and 0.2 eV in nitrides and carbides (of a typical 0.4 eV), 0.2 to 0.3 eV for N, O and F (about 10%), 0.3 to 0.4 eV for B, C and Cl (35 to 50%), and 0.2, 0.45 and 0.7 eV for He, S and Ar (about 20%). Br's is 0.7 eV, as large as its typical value. A smaller difference between two hosts may be chance.", "the_host": {"cells": "3 periodic cells with no surface, chosen from four or five for a low energy and no strong Bragg peak, though so small a cell can be partly ordered or demixed. Learned potentials quenched them from the melt (NEP89, under 1 GPa, at about 200 and 800 K/ps). The learned PET-MAD-S 1.6 annealed each briefly and kept whichever of 510 or more local disturbances, swaps of unlike atoms among them, lowered it, and r²SCAN relaxed it to about zero stress, in our DFT code, which also gave its density and modulus. Such a glass can still settle further, and a deposited film can be more porous, less pure or crystalline.", "atoms_in_a_cell": {"C": 36, "W": 72}, "density_g_cm3": 16.52, "rough_bulk_modulus_GPa": 310.0}, "definitions": "The guest is one added, neutral atom in a cell of fixed size. No atom is taken out, so a slow reaction with the film could end lower. Its solution energy is that of the lowest site found, over the glass and one atom's share of triplet O₂ gas, in the same method. The activation energy of permeation is that of the highest saddle on the lowest chain of hops found that repeats without end, in whichever direction is easiest, from the same zero, and can be negative. That of diffusion is the difference of the two. Both are for a dilute guest that has found the lowest site, with no pores, surfaces or other guests, and none of the three includes vibrations. A chain restores the glass once in each period, so any easier way that leaves it changed, as by trading places with its atoms, is missed. Sites at which the potential shows that the glass has had a fall of its own aren't used. Where DFT still finds that the glass's moves at the site or the saddle lower it without the guest, that energy counts from the lower glass. The guest's own damage can hide such a fall, and none is taken out of the total energies of the chain and the other places. Vibrations are the guest's own, harmonic, with the host held, and at the saddle the two highest count. All three can be real there, since the unstable mode also moves the host. A zero-point term is to be added to its energy. D can be off by several orders of magnitude, and by most when cold. It's the chain's mean squared jump times the quantum harmonic rate from the lowest site over the highest saddle, with no tunnelling, no other sites filled and no other saddles. Its mean over the cells is geometric. A partial volume comes from the rise in pressure and the host's rough bulk modulus, and so does the estimated change at a relaxed volume, which isn't included in any value. Neighbours are at most 15% farther than the nearest atom, or 28% once each distance is divided by the sum of the two covalent radii. atoms_near gives the x, y and z from the guest, in Å, of the atoms within 3.4 Å. Charges are Bader's.", "means_over_the_cells": {"solution_energy_eV": {"r²SCAN": -2.51, "PBEsol": -2.48, "RPBE": -1.89}, "activation_energy_of_permeation_eV": {"PBEsol": 0.29, "RPBE": 0.74}, "activation_energy_of_diffusion_eV": {"r²SCAN": 2.78, "PBEsol": 2.77, "RPBE": 2.63}, "zero-point_terms_eV": {"r²SCAN": {"solution_energy": 0.04, "activation_energy_of_permeation": 0.03, "activation_energy_of_diffusion": -0.01}}, "log10_of_D_in_m²_per_s": {"25 °C": {"r²SCAN": -53.6, "PBEsol": -53.5, "RPBE": -51.1, "spread": 2.5}, "100 °C": {"r²SCAN": -44.2, "PBEsol": -44.1, "RPBE": -42.2, "spread": 2.0}, "400 °C": {"r²SCAN": -27.4, "PBEsol": -27.4, "RPBE": -26.3, "spread": 1.1}}, "log10_of_the_ideal_gas's_pressure_in_bar_that_half_fills_the_lowest_site": {"25 °C": {"r²SCAN": -74.6, "PBEsol": -73.6, "RPBE": -53.7, "spread": 20.9}, "100 °C": {"r²SCAN": -57.6, "PBEsol": -56.8, "RPBE": -40.9, "spread": 16.7}, "400 °C": {"r²SCAN": -27.7, "PBEsol": -27.2, "RPBE": -18.4, "spread": 9.3}}}, "methods_agree_on_the_sign_of": {"solution_energy": true, "activation_energy_of_permeation": true}, "methods'_spread_as_a_%_of_the_activation_energy_of_diffusion": 5, "by_cell": {"cell 1": {"search": "On the potential, 220 starts, 100 shakes of the lower sites and 445 rough paths gave sites at 162 places over 1 Å apart, and 70 saddles. No saddles were found to join 32 of the paths that were refined, which count by their highest points. Of its 235 minima, 17 weren't used, as the glass there had made a move that, on the potential, also lowers it without the guest. In its further search for the lowest site, 1091 starts had the guest in a host atom's place, and that atom in a hole beside it.", "solution_energy_eV": {"r²SCAN": -2.52, "PBEsol": -2.47, "RPBE": -1.89}, "activation_energy_of_permeation_eV": {"PBEsol": 0.29, "RPBE": 0.77}, "activation_energy_of_diffusion_eV": {"r²SCAN": 2.78, "PBEsol": 2.76, "RPBE": 2.66}, "r²SCAN": {"lowest_site": {"neighbours_Å": "W 2.08, W 2.14, W 2.14, W 2.15", "charge_e": -1.19, "cell's_moment_μB": {"with_the_guest": 0.0, "glass_alone": 0.0}, "wavenumbers_per_cm": "448, 489, 532", "partial_volume_Å³": 6.1, "estimated_change_at_a_relaxed_volume_eV": -0.07, "host's_largest_move_Å": "W 1.45", "without_the_guest": "the glass relaxes to another state, at +0.32 eV on the searches' settings", "atoms_near": "W -1.94 0.63 0.37; W 1.45 -0.79 1.36; W -0.52 -2.08 0.09; W 0.85 1.72 -0.99; C 0.43 -1.81 -1.78; C 0.57 0.82 2.42; C -2.33 -1.18 -0.61; C -1.29 2.49 -0.41; C -0.11 0.74 -2.74; W -0.29 2.72 1.39; W 1.63 -0.32 -2.74; W 3.23 0.51 -0.36; W -0.78 -0.64 3.13; W 2.21 -2.40 -0.85; C -2.61 -0.01 2.14"}, "highest_saddle": {"neighbours_Å": "W 1.95, W 1.99, W 2.07, W 2.38, W 2.47", "charge_e": -1.22, "cell's_moment_μB": {"with_the_guest": 0.0, "glass_alone": 0.0}, "wavenumbers_per_cm": "217i, 477, 765", "partial_volume_Å³": 9.1, "estimated_change_at_a_relaxed_volume_eV": -0.13, "host's_largest_move_Å": "W 0.67", "without_the_guest": "the glass relaxes back", "atoms_near": "W -1.32 -1.35 0.49; W 1.18 1.55 -0.42; W 0.98 -0.92 -1.58; W -1.70 0.49 -1.60; W 0.86 -0.89 2.13; C 0.40 1.03 2.26; C 0.19 1.09 -2.32; W -2.52 1.52 0.75; W 0.90 -3.19 0.39"}, "total_energies_over_the_lowest_site's_on_the_searches'_settings_eV": {"an_even_sample_of_the_places": [["5 W", 1.41], ["5 W", 1.28], ["4 W", 1.72], ["4 W", 1.56], ["1 C, 5 W", 2.01], ["5 W", 2.72], ["1 C, 3 W", 2.59], ["4 W", 3.19], ["1 C, 3 W", 3.19], ["1 C, 3 W", 4.26]], "one_period_of_the_chain": [{"from": "4 W", "site_eV": 2.67, "jump_Å": 0.9, "through": "5 W", "converged_saddle_eV": 2.58}, {"from": "4 W", "site_eV": 2.29, "jump_Å": 1.2, "through": "4 W", "top_eV": 2.56}, {"from": "6 W", "site_eV": 2.23, "jump_Å": 2.5, "through": "3 W", "rough_path's_top_eV": 2.73}, {"from": "5 W", "site_eV": 1.52, "jump_Å": 1.4, "through": "5 W", "top_eV": 2.71}, {"from": "4 W", "site_eV": 1.86, "jump_Å": 1.9, "through": "3 W", "rough_path's_top_eV": 2.34}, {"from": "4 W", "site_eV": 1.27, "jump_Å": 1.5, "through": "3 W", "top_eV": 2.04}, {"from": "4 W", "site_eV": 0.77, "jump_Å": 0.1, "through": "4 W", "top_eV": 0.97}, {"from": "4 W", "site_eV": 1.07, "jump_Å": 1.5, "through": "5 W", "rough_path's_top_eV": 2.05}, {"from": "4 W", "site_eV": 1.54, "jump_Å": 0.5, "through": "3 W", "rough_path's_top_eV": 2.12}, {"from": "3 W", "site_eV": 2.17, "jump_Å": 1.8, "through": "3 W", "rough_path's_top_eV": 2.35}, {"from": "5 W", "site_eV": 1.92, "jump_Å": 0.1, "saddle": "none on the potential"}, {"from": "5 W", "site_eV": 1.76, "jump_Å": 1.8, "through": "3 W", "top_eV": 2.67}, {"from": "5 W", "site_eV": 1.87, "jump_Å": 1.4, "through": "5 W", "rough_path's_top_eV": 2.38}, {"from": "4 W", "site_eV": 1.51, "jump_Å": 1.0, "through": "4 W", "top_eV": 2.42}, {"from": "4 W", "site_eV": 2.37, "jump_Å": 0.2, "through": "4 W", "top_eV": 2.6}]}}}, "cell 2": {"search": "On the potential, 220 starts, 100 shakes of the lower sites and 432 rough paths gave sites at 161 places over 1 Å apart, and 20 saddles. No saddles were found to join 9 of the paths that were refined, which count by their highest points. In its further search for the lowest site, 1075 starts had the guest in a host atom's place, and that atom in a hole beside it.", "solution_energy_eV": {"r²SCAN": -2.16, "RPBE": -1.47}, "activation_energy_of_permeation_eV": {"r²SCAN": -0.07, "PBEsol": -0.11, "RPBE": 0.41}, "activation_energy_of_diffusion_eV": {"r²SCAN": 2.09, "RPBE": 1.87}, "r²SCAN": {"lowest_site": {"neighbours_Å": "W 2.07, W 2.08, W 2.12, W 2.14, W 2.19", "charge_e": -1.28, "cell's_moment_μB": {"with_the_guest": 0.0, "glass_alone": 0.0}, "wavenumbers_per_cm": "419, 452, 598", "partial_volume_Å³": 8.0, "estimated_change_at_a_relaxed_volume_eV": -0.1, "host's_largest_move_Å": "W 0.38", "without_the_guest": "the glass relaxes back", "atoms_near": "W 0.11 -1.91 0.80; W -0.25 1.84 0.94; W -0.09 -0.96 -1.89; W -2.13 0.18 -0.03; W 2.15 0.02 -0.44; C 1.70 1.98 -0.35; C -1.90 0.02 -2.08; C 2.43 -0.15 1.70; C -0.89 -1.64 2.55"}, "highest_saddle": {"neighbours_Å": "W 1.97, W 2.02, C 2.15, W 2.19, W 2.37", "charge_e": -1.16, "cell's_moment_μB": {"with_the_guest": 0.0, "glass_alone": 0.0}, "wavenumbers_per_cm": "95i, 533, 552", "partial_volume_Å³": 7.5, "estimated_change_at_a_relaxed_volume_eV": -0.09, "host's_largest_move_Å": "C 1.01", "without_the_guest": "the glass relaxes to another state, at +0.01 eV on the searches' settings", "atoms_near": "W 1.88 0.13 -0.59; W -1.29 0.39 -1.50; C -1.05 0.81 1.69; W 0.84 -0.23 2.01; C 0.52 -0.88 -2.12; W -1.67 -1.18 1.20; W -0.51 -2.44 -1.18; C 2.21 1.09 1.28; C -0.20 2.29 -1.98; W -2.75 1.43 0.63; W 2.66 -2.07 0.40"}, "total_energies_over_the_lowest_site's_on_the_searches'_settings_eV": {"an_even_sample_of_the_places": [["5 W", 0.66], ["4 W", 1.39], ["1 C, 4 W", 1.52], ["3 W", 1.83], ["5 W", 2.53], ["4 W", 2.47], ["4 W", 2.8], ["4 W", 2.91], ["1 C, 3 W", 3.47], ["1 C, 3 W", 3.79]], "one_period_of_the_chain": [{"from": "2 C, 5 W", "site_eV": 1.96, "jump_Å": 2.0, "through": "1 C, 4 W", "converged_saddle_eV": 1.97}, {"from": "3 W", "site_eV": 1.2, "jump_Å": 1.8, "through": "3 W", "rough_path's_top_eV": 1.46}, {"from": "3 W", "site_eV": 0.28, "jump_Å": 1.8, "through": "4 W", "top_eV": 1.12}, {"from": "5 W", "site_eV": 0.23, "jump_Å": 2.2, "through": "4 W", "top_eV": 1.28}, {"from": "1 C, 4 W", "site_eV": 0.21, "jump_Å": 0.8, "through": "4 W", "top_eV": 0.62}, {"from": "4 W", "site_eV": 0.63, "jump_Å": 2.9, "through": "3 W", "rough_path's_top_eV": 1.79}, {"from": "4 W", "site_eV": 0.43, "jump_Å": 2.7, "through": "1 C, 6 W", "rough_path's_top_eV": 2.24}, {"from": "2 C, 5 W", "site_eV": 2.05, "jump_Å": 0.1, "through": "2 C, 5 W", "top_eV": 2.01}]}}}, "cell 3": {"search": "On the potential, 220 starts, 100 shakes of the lower sites and 487 rough paths gave sites at 171 places over 1 Å apart, and 41 saddles. No saddles were found to join 7 of the paths that were refined, which count by their highest points. In its further search for the lowest site, 1096 starts had the guest in a host atom's place, and that atom in a hole beside it.", "solution_energy_eV": {"r²SCAN": -2.86, "PBEsol": -2.93, "RPBE": -2.33}, "activation_energy_of_permeation_eV": {"PBEsol": 0.69, "RPBE": 1.04}, "activation_energy_of_diffusion_eV": {"r²SCAN": 3.47, "PBEsol": 3.62, "RPBE": 3.37}, "r²SCAN": {"lowest_site": {"charge_e": -1.25, "cell's_moment_μB": {"with_the_guest": 0.0, "glass_alone": 0.0}, "wavenumbers_per_cm": "373, 516, 636", "partial_volume_Å³": 6.9, "estimated_change_at_a_relaxed_volume_eV": -0.09, "host's_largest_move_Å": "C 2.49", "without_the_guest": "the glass relaxes to another state, at -0.01 eV on the searches' settings", "atoms_near": "W 1.49 1.18 -0.70; W -1.33 1.55 -0.08; W 0.33 -0.61 1.98; W 0.91 -1.85 -0.63; C -1.04 -2.48 -0.97; W -1.48 -2.24 1.05; C -0.59 -0.49 -3.08"}, "highest_saddle": {"neighbours_Å": "W 1.91, W 1.93, W 1.96", "charge_e": -1.23, "cell's_moment_μB": {"with_the_guest": 0.0, "glass_alone": 0.0}, "wavenumbers_per_cm": "302i, 661, 782", "partial_volume_Å³": 12.6, "estimated_change_at_a_relaxed_volume_eV": -0.21, "host's_largest_move_Å": "W 0.38", "without_the_guest": "the glass relaxes back", "atoms_near": "W 1.51 0.30 -1.13; W -1.72 -0.61 -0.64; W -0.17 0.65 1.85; C 1.92 1.06 1.36; W -0.68 2.38 -0.92; C -0.91 -2.57 -0.91; W -0.40 -2.72 1.09; C -0.56 -1.30 2.67; W -0.75 0.31 -3.03; W 2.75 -0.88 1.27; C 2.41 -1.28 -1.90; W -2.69 1.66 1.19; W -2.73 -1.00 1.75"}, "total_energies_over_the_lowest_site's_on_the_searches'_settings_eV": {"an_even_sample_of_the_places": [["5 W", 1.35], ["4 W", 2.01], ["4 W", 2.29], ["5 W", 2.44], ["4 W", 2.72], ["4 W", 3.13], ["1 C, 3 W", 3.4], ["1 C, 2 W", 3.67], ["1 C, 3 W", 4.33], ["1 C, 3 W", 4.97]], "one_period_of_the_chain": [{"from": "4 W", "site_eV": 2.39, "jump_Å": 2.1, "through": "3 W", "converged_saddle_eV": 3.27}, {"from": "4 W", "site_eV": 1.82, "jump_Å": 0.5, "through": "5 W", "top_eV": 1.9}, {"from": "4 W", "site_eV": 1.91, "jump_Å": 2.7, "through": "1 C, 4 W", "top_eV": 3.32}, {"from": "4 W", "site_eV": 1.98, "jump_Å": 0.7, "saddle": "none on the potential"}, {"from": "4 W", "site_eV": 2.04, "jump_Å": 1.8, "through": "3 W", "top_eV": 2.56}, {"from": "5 W", "site_eV": 1.62, "jump_Å": 1.6, "through": "5 W", "top_eV": 2.95}, {"from": "5 W", "site_eV": 1.69, "jump_Å": 2.2, "through": "3 W", "top_eV": 2.93}, {"from": "4 W", "site_eV": 1.57, "jump_Å": 1.1, "through": "4 W", "top_eV": 2.03}, {"from": "4 W", "site_eV": 1.75, "jump_Å": 1.4, "through": "4 W", "top_eV": 2.48}, {"from": "5 W", "site_eV": 2.34, "jump_Å": 0.7, "through": "5 W", "top_eV": 2.47}, {"from": "5 W", "site_eV": 2.3, "jump_Å": 1.1, "through": "5 W", "top_eV": 2.38}, {"from": "4 W", "site_eV": 1.13, "jump_Å": 2.8, "through": "3 W", "rough_path's_top_eV": 3.02}, {"from": "4 W", "site_eV": 1.25, "jump_Å": 1.1, "through": "4 W", "top_eV": 1.97}, {"from": "4 W", "site_eV": 1.87, "jump_Å": 0.1, "through": "4 W", "top_eV": 2.05}, {"from": "4 W", "site_eV": 1.97, "jump_Å": 1.1, "through": "5 W", "top_eV": 2.42}, {"from": "4 W", "site_eV": 2.01, "jump_Å": 0.3, "through": "4 W", "top_eV": 2.91}]}}}}, "doubts": ["Some of these results are doubtful; see the notes after them."], "notes_on_the_results": {"doubts": ["In cell 3, at the lowest site one of the host's C atoms has moved 2.5 Å, to another place. The search can miss lower sites of that sort, and the way to this one wasn't calculated."]}, "run_times": ["r²SCAN relaxation of the glass alone, in VASP, 3 runs (108 atoms): 370 to 454 s each on 16 vCPUs (AMD EPYC, Intel Xeon).", "a map of the guest's sites and hops on the learned potential PET-MAD-S 1.6, 3 runs (109 atoms): 3,898 to 5,503 s each on 32 vCPUs (AMD EPYC, Intel Xeon).", "r²SCAN single points, relaxations and vibrations at the guest's sites, in VASP, 6 runs (109 atoms): 1,096 to 3,426 s each on 32 vCPUs (AMD EPYC, Intel Xeon).", "final r²SCAN single point without spin, in VASP, 13 runs (108 to 109 atoms): 850 to 1,905 s each on 32 vCPUs (AMD EPYC, Intel Xeon).", "final r²SCAN single point with spin, in VASP, 3 runs (108 atoms): 1,784 to 2,556 s each on 32 vCPUs (AMD EPYC).", "r²SCAN single points with and without spin, in VASP, 10 runs (108 to 109 atoms): 388 to 854 s each on 16 vCPUs (AMD EPYC, Intel Xeon).", "final PBEsol single point without spin, in VASP, 13 runs (108 to 109 atoms): 323 to 1,262 s each on 32 vCPUs (AMD EPYC, Intel Xeon).", "final RPBE single point without spin, in VASP, 13 runs (108 to 109 atoms): 430 to 932 s each on 32 vCPUs (AMD EPYC, Intel Xeon).", "r²SCAN relaxation of the glass with its guest taken out, in VASP, 17 runs (108 atoms): 561 to 2,089 s each on 16 vCPUs (AMD EPYC, Intel Xeon).", "r²SCAN single points, saddles and vibrations along the guest's chains of hops, in VASP, 3 runs (109 atoms): 3,115 to 5,479 s each on 32 vCPUs (AMD EPYC, Intel Xeon).", "the guest in the host's atoms' places, on the learned potential PET-MAD-S 1.6, 3 runs (109 atoms): 1,226 to 1,920 s each on 32 vCPUs (AMD EPYC, Intel Xeon).", "r²SCAN single points of the guest's gas or crystal, in VASP (2 atoms): 526 s on 16 vCPUs (AMD EPYC).", "PBEsol single points of the guest's gas or crystal, in VASP (2 atoms): 488 s on 16 vCPUs (AMD EPYC).", "RPBE single points of the guest's gas or crystal, in VASP (2 atoms): 416 s on 16 vCPUs (AMD EPYC)."]}